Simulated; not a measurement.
{"formula": "La2Ir4ZnSn3", "space_group": "P-4m2", "property": "plasma frequency and Fermi velocity", "method": {"name": "r²SCAN", "program": "The DFT code and BoltzTraP2 26.3.1", "known_error": "In our tests on 28 metals, its plasma frequencies missed the measured ones by 13% in the median and were mostly too high, most of all in the magnets Fe and FeSn, at 1.7 and 2.6 times the measured."}, "notes": ["BoltzTraP2 interpolated the bands from 105 irreducible k-points. The sums over the Fermi surface are at 300 K, without spin–orbit coupling. The plasma frequency is Drude's, unscreened. All electrons are taken to have one mean free path λ, which isn't calculated. Correlations that make electrons heavier are left out."], "values": {"plasma_frequency_eV": 3.43, "rms_fermi_velocity_1e5_m_per_s": 3.84, "resistivity_times_mean_free_path_1e-16_ohm_m2": 17.7, "lowest_plasma_frequency_eV": 2.78, "highest_plasma_frequency_eV": 3.7, "resistivity_times_mean_free_path_along_best_axis_1e-16_ohm_m2": 15.9, "resistivity_times_mean_free_path_along_worst_axis_1e-16_ohm_m2": 23.1}, "structure": {"cell": {"a": 4.395, "c": 10.979}, "sites": [["La", "2g", 0, 0.5, 0.2548], ["Ir", "1a", 0, 0, 0], ["Ir", "1b", 0.5, 0.5, 0], ["Ir", "2g", 0, 0.5, 0.6314], ["Zn", "1c", 0.5, 0.5, 0.5], ["Sn", "1d", 0, 0, 0.5], ["Sn", "2g", 0, 0.5, 0.8692]], "relaxed_in": "r²SCAN", "starting_structure": "a calculated one from the Alexandria database"}, "ground_state": {"method": "r²SCAN", "program": "dft", "energy_above_hull_meV_per_atom": 30, "magnetic_order": "none"}, "notes_on_the_results": {"notes": ["The plasma frequency is 3.70 eV in the ab plane and 2.78 along c, with a root mean square of 3.43. On their own k-mesh, these sums have 0.65 states per eV and atom at the Fermi level.", "The resistivity times λ is 15.9 × 10⁻¹⁶ Ω m² in the ab plane and 23.1 along c, with a harmonic mean of 17.7."]}, "run_times": {"this_property": ["r²SCAN single point with band energies (10 atoms, 200 k-points, bands at 50 k-points): 28 s on 4 vCPUs (AMD EPYC).", "r²SCAN single point with band energies, 2 runs (10 atoms, 200 k-points): 14 s (bands at 105 k-points) and 33 s (bands at 320 k-points) on 16 vCPUs (AMD EPYC).", "BoltzTraP2, band interpolation and Boltzmann transport, 2 runs (10 atoms, 7 bands): 3 s (105 irreducible k-points) and 4 s (50 irreducible k-points) on 4 vCPUs (AMD EPYC).", "Together these used 15 vCPU-minutes."]}}